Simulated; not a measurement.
{"formula": "Y4Ti3GeO14", "space_group": "R-3m", "property": "point defect", "of": {"defect": "Ge on Ti's site"}, "method": {"name": "HSE06 supercell at one k-point, with the atoms held where r²SCAN left them after a search in PBEsol, and corrected for its size", "program": "VASP 6.6.1, with our DFT code for the band gap and the permittivities, and pydefect 0.10.1 for the correction"}, "notes": ["Charges from +2 to −2 were calculated, in a supercell of 88 atoms whose images lie 10.1 Å apart. There, at one mean-value k-point, away from Γ, VASP relaxed 15 defect structures with PBEsol, and then, with r²SCAN, the best at each charge that the defect held. A relaxation stops, often at its first step in the second functional, once it is predicted to gain under 4 meV more in the first or 8 meV in the second, and that gain is counted. One that runs out of steps may have up to 50 meV left. The size correction (after Kumagai and Oba) uses a static permittivity of 42 to 103 by axis.", "An electron that might trap itself beside it wasn't sought. This Ge has no valence electron left to give once the defect's charge is 0, so at +2 the further holes are on the host's atoms. Only the nearest neighbours are listed, so longer bonds may be left out.", "In such a compound of Ti, HSE06's gap may be too wide as well as too narrow, and the levels' depths err with it.", "The remaining notes are on the crystal's structure and ground state.", "In a wide-gap oxide of Ti, V, Nb, Ta, Mo or W, the gap in r²SCAN is typically 0 to 15% below the measured edge of absorption, by our tests."], "caution": "Some of these results are doubtful; see the notes after them.", "values": {"host_band_gap_eV": 4.49, "stable_charges": null, "transition_levels": [{"charges": "+2/0", "above_valence_band_eV": null, "below_conduction_band_eV": null}]}, "structure": {"cell": {"a": 7.116, "c": 17.373}, "sites": [["Y", "3a", 0, 0, 0], ["Y", "9d", 0.5, 0, 0.5], ["Ti", "9e", 0.5, 0, 0], ["Ge", "3b", 0, 0, 0.5], ["O", "6c", 0, 0, 0.1255], ["O", "18h", 0.132, 0.868, 0.4435], ["O", "18h", 0.1362, 0.8638, 0.6949]], "relaxed_in": "r²SCAN", "starting_structure": "a guess, made by putting other elements into another crystal's structure, and relaxing or resizing it with learned potentials"}, "ground_state": {"method": "r²SCAN", "program": "our DFT code", "energy_above_hull_meV_per_atom": 6, "magnetic_order": "none"}, "notes_on_the_results": {"notes": ["VASP then ran HSE06 on three of the defect's structures and on the perfect cell, with the atoms held. Those are the states that were stable in r²SCAN or might become so, and the hybrid hasn't tested any other charge. The valence-band top is the perfect cell's highest level, moved by r²SCAN's step from its k-point to the true top, and the gap of 4.5 eV is HSE06's by our DFT code.", "The study in r²SCAN has these doubts. A hole traps itself beside it by 0.59 eV, and in the perfect crystal by 0.52 eV, so the defect hardly binds it, and the energy and levels at a charge of +1 aren't counted. Whether a charge more positive than 0 is stable isn't known, since that turns on an energy that this method can't give. The hybrid ran only on its structures, so a level beside a charge of +1 isn't settled here either.", "As the Fermi level rises through the gap, the defect's charge seems to go from +2 to 0. (+2/0) isn't settled, and came out 0.66 eV above the valence-band top and 3.83 eV below the conduction-band bottom. It takes more than one electron at once (negative U), and there the charge +1 lies 0.28 eV higher. No negative state was found to be stable in the gap.", "Counting from the valence-band top, the study from r²SCAN's energies, in the same gap, has (+2/+1) at 0.45 eV; (+1/0) at 0.59 eV. That study's energy at a charge of +1 isn't plain r²SCAN's, whose self-interaction tends to spread a carrier. The trapped hole's energy is taken from its orbital, as calculated in the same structure without that carrier. Not all of that study's levels are settled.", "At a charge of 0, it has 6 O at 1.91 Å, where Ti had 6 O at 1.96 Å. At a charge of +2, it has 6 O at 1.82 to 2.00 Å, where Ti had 6 O at 1.96 Å, and lies 0.3 Å off the site, and one O atom has moved 0.7 Å off its site, and two O have formed a bond of 1.56 Å.", "At a charge of +2, HSE06 leaves a force of 0.9 eV/Å, net of any in the perfect cell, on an atom, so that state might gain up to some tenths of an eV by relaxing. With self-interaction taken out, the study in r²SCAN traps a hole 0.59 eV from the valence-band top, at a charge of +1. Methods can differ by half an eV or more on such a carrier, even on one structure."], "on_the_method": {"known_error": "This sort of defect wasn't checked systematically, but donors' levels deeper than 0.1 eV were 0.3 eV from measured ones on average, and anion vacancies' 0.5 eV."}}, "run_times": {"this_property": ["Our DFT code, r²SCAN single point (22 atoms, 50 k-points): 5 s on 4 vCPUs (AMD EPYC).", "Our DFT code, HSE06 single point with band energies (22 atoms, 3×3×3 k-mesh, bands at 2 k-points): 47 s on 16 vCPUs (AMD EPYC).", "Our DFT code, r²SCAN single point with band energies (22 atoms, 4×4×4 k-mesh, bands at 4 k-points): 7 s on 4 vCPUs (AMD EPYC).", "Our DFT code, r²SCAN DFPT Γ-point phonons, permittivity and Born charges with their ground state (22 atoms, 50 k-points, further k-points of its own for the field's response): 40 s on 16 vCPUs (AMD EPYC).", "pydefect, finite-size charge corrections, 19 runs: 2 to 5 s each on 4 vCPUs, summing to 48 s.", "Its runs, timed or not, include those on the perfect crystal, and the semilocal search for the defect's structures."]}}